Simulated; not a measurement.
{"formula": "Ti6IrPd", "space_group": "Pm-3", "property": "relaxed structure and formation energy", "method": {"name": "r²SCAN", "program": "dft", "known_error": "On alloys and other crystals with few anions or none in our tests, it missed measured formation enthalpies by 0.05 eV per atom and volumes by 1.5% on average. Its competing phases and elements may have used any of our builds. Put on one zero, their energies agreed within 0.13 meV per atom in nine of ten, but about one magnetic run in fifty ended in another state."}, "notes": ["A learned potential took the relaxation's first steps, and DFT finished it. No distortion of lower symmetry was looked for, except any that an order of spins or orbitals brings, so the crystal may be unstable against one.", "The values with spin–orbit coupling rest on a further run, with no atom moved and the spins started along c. All the others leave it out.", "The hull is built from a list of measured and predicted phases of these elements, in the same method. Most of those were relaxed by a learned potential and then loosely by DFT, which in a few left the potential's cell as it was.", "In our tests the cohesive energies of 22 transition metals missed by 0.4 eV per atom on average, and a compound carries its elements' errors in proportion.", "The states at the Fermi level are averaged over about 0.1 eV.", "The formation energy is relative to ω-Ti (lower in r²SCAN than its usual form), fcc Ir and fcc Pd (ferromagnetic in r²SCAN, unlike the real metal; the moments lower that metal by about 10 meV per Pd atom).", "Our list of phases has no other structure of this formula, so none was compared."], "caution": "Some of these results are doubtful; see the notes after them.", "structure": {"cell": {"a": 5.028}, "sites": [["Ti", "6f", 0.248, 0, 0.5], ["Ir", "1a", 0, 0, 0], ["Pd", "1b", 0.5, 0.5, 0.5]], "relaxed_in": "r²SCAN", "before_relaxation": {"source": "a calculated one from the Open Quantum Materials Database", "space_group": "Pm-3", "cell": {"a": 5.017}, "sites": [["Ti", "6f", 0.2475, 0, 0.5], ["Ir", "1a", 0, 0, 0], ["Pd", "1b", 0.5, 0.5, 0.5]]}}, "values": {"formation_energy_eV_per_atom": -0.477, "energy_above_hull_meV_per_atom": 1, "cohesive_energy_eV_per_atom": 5.39, "band_gap_eV": 0.0, "states_at_fermi_level_per_eV_per_atom": 0.75, "unenhanced_sommerfeld_coefficient_mJ_per_K2_per_mol_of_atoms": 1.76, "density_g_per_cm3": 7.65, "volume_Å3_per_atom": 15.89, "magnetic_order": "ferrimagnetic", "kind_of_order_is_decided_in_this_method": true, "net_moment_μB_per_formula_unit": 0.85, "formation_energy_with_spin_orbit_eV_per_atom": -0.481, "band_gap_with_spin_orbit_eV": 0.0, "states_at_fermi_level_with_spin_orbit_per_eV_per_atom": 0.75, "dimensions_of_bonding": 3, "is_polar": false, "nearest_neighbours_Å": {"Ti–Ti": 2.49, "Ti–Ir": 2.81, "Ti–Pd": 2.82}, "neighbours": {"Ti": "10 Ti (1 at 2.49, 1 at 2.53 and 8 at 3.08 Å), 2 Ir at 2.81 Å and 2 Pd at 2.82 Å", "Ir": "12 Ti at 2.81 Å [icosahedron]", "Pd": "12 Ti at 2.82 Å [icosahedron]"}, "lowest_mixture_of_other_formulas": [{"formula": "Ti3Ir", "space_group": "Pm-3n", "share_of_atoms": 0.5, "formation_energy_eV_per_atom": -0.614, "structure_is_from": "the Materials Project"}, {"formula": "Ti3Pd", "space_group": "Pm-3n", "share_of_atoms": 0.5, "formation_energy_eV_per_atom": -0.342, "structure_is_from": "the Materials Project"}], "energy_above_that_mixture_meV_per_atom": 1}, "notes_on_the_results": {"notes": ["The relaxed crystal is itself among the listed phases, one from OQMD.", "DFT often gives a metal weak moments that the real one lacks, so this one's may not be real."]}, "run_times": {"relaxation_and_ground_state": ["The learned potential PET-MAD, first guess at the structure, which DFT may not use (8 atoms): 18 s on 4 vCPUs (AMD EPYC).", "r²SCAN single point, 8 runs (8 atoms): from 6 s (250 k-points, light settings) to 42 s (250 k-points, spin-polarised, light settings) on 4 vCPUs (AMD EPYC), summing to 2.3 min.", "r²SCAN single point, 3 runs (spin-polarised): from 10 s (16 atoms, 5×5×5 k-mesh, light settings) to 13 s (8 atoms, 686 k-points) on 16 vCPUs (AMD EPYC), summing to 33 s.", "r²SCAN relaxation (8 atoms, 432 k-points, spin-polarised, 5 steps): 13 s on 16 vCPUs (AMD EPYC).", "r²SCAN single point, 2 runs (8 atoms, 250 k-points, spin-polarised, light settings): 78 to 89 s each on 4 vCPUs (AMD EPYC).", "r²SCAN single point (16 atoms, 128 k-points, spin-polarised, light settings): 25 s on 16 vCPUs (AMD EPYC).", "r²SCAN single point with band energies (8 atoms, 686 k-points, bands at 399 k-points, spin-polarised): 22 s on 16 vCPUs (AMD EPYC).", "r²SCAN single point with density of states (8 atoms, 128 k-points, 1,024-point k-mesh for the density of states, spin-polarised): 14 s on 16 vCPUs (AMD EPYC).", "r²SCAN+SOC single point with density of states (8 atoms, 128 k-points, 1,024-point k-mesh for the density of states): 31 s on 16 vCPUs (AMD EPYC).", "Together these used 58 vCPU-minutes."]}}